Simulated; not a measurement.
{"formula": "CrFe2CoP2", "space_group": "Pmc2_1", "property": "altermagnetism and spin splitting", "method": {"name": "r²SCAN", "program": "dft", "known_error": "Its classing of a given order agreed with a second analysis for all 137 antiferromagnets in our tests, so it is as sure as the calculated order and structure."}, "notes": ["The remaining notes are on the crystal's structure and ground state.", "r²SCAN puts the magnetic metals Cr, Fe and Co too low in energy beside many of their compounds, so one that has been made can seem unstable, most of all where that element is among its competing phases.", "A non-collinear magnetic order, of which none was calculated, may be lower.", "r²SCAN can give a metal moments that are too large, or that the real one lacks, and can choose the wrong order."], "caution": "The crystal's structure or ground state is in some doubt; see the notes after the results.", "structure": {"cell": {"a": 3.575, "b": 6.584, "c": 5.786}, "sites": [["Cr", "2a", 0, 0.0731, 0], ["Fe", "2b", 0.5, 0.1923, 0.3306], ["Fe", "2b", 0.5, 0.4162, 0.9496], ["Co", "2a", 0, 0.3141, 0.6237], ["P", "2a", 0, 0.3767, 0.2475], ["P", "2b", 0.5, 0.1274, 0.7072]], "relaxed_in": "r²SCAN", "starting_structure": "a calculated one, made by putting other elements into a structure from the Materials Project or the Crystallography Open Database and relaxing it with the learned potential PET-OMat"}, "values": {"is_altermagnet": false, "largest_spin_moment_within_a_sphere_μB": 2.75, "best_other_order_less_best_altermagnet_meV_per_magnetic_atom": -18}, "ground_state": {"method": "r²SCAN", "program": "dft", "energy_above_hull_meV_per_atom": 40, "magnetic_order": "antiferromagnetic"}, "notes_on_the_results": {"notes": ["In the calculated order, spins are parallel out to 2.67 Å, and opposed in half of the Cr–Fe1 pairs at 2.69 Å and in half at 2.73 Å. An element's sites are numbered as they come in the structure. The real crystal's pattern can be another.", "It isn't an altermagnet, since a translation takes one spin's atoms to the other's, which makes the two spins' bands the same at every k-point. Of the orders that were searched, the best altermagnet lies 18 meV per Cr or Fe atom higher.", "The remaining notes are on the crystal's structure and ground state.", "In its magnetic order, a distortion strains the crystal by up to 0.4% and shifts atoms by up to 0.03 Å, which is averaged out in the structure that is given."]}}